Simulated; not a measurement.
{"formula": "Ca6Ni5O15", "space_group": "P2_1", "property": "phonon spectrum", "method": {"name": "harmonic phonons by finite displacements in r²SCAN+U", "program": "The DFT code for the forces and phonopy 4.13 for the interpolation, with our own scripts for the force constants and sums", "known_error": "In our tests of r²SCAN on magnetic insulators, mostly with a U, the highest optical frequency at Γ, without any longitudinal shift, was typically 1% from the measured one and at worst 35% (17 crystals), and the entropy, which lacks the spins' part, up to 22% too low (4)."}, "notes": ["The force constants are from frozen waves at 8 distinct wavevectors, on a superlattice that is at least 13 Å across.", "The LO–TO splitting is from Born charges and ε∞ found by perturbation theory with PBEsol+U, on the crystal as relaxed in PBEsol+U, with a U of 6.2 eV on Ni, so the longitudinal modes and the highest frequency are less sure than the rest.", "The sums over the modes are given whether or not the crystal survives to each temperature, and leave out anharmonicity, thermal expansion and the spins' part.", "An instability between the calculated wavevectors could be missed, as could a weak one to a uniform strain.", "The Debye temperature is that of a Debye spectrum with the same mean frequency, and can lie far from the usual one, which rests on the sound waves.", "The dispersion's lines are in the reciprocal axes of the conventional cell, and run from Γ up to the wave that doubles the primitive cell. A point with * is interpolated, which is least sure for the lowest branches, and can make a real mode imaginary. At ζ = 0 the longitudinal modes have their shift for that direction. Only the lowest and the highest modes are listed, and … stands for the rest.", "Wavevectors q are in the reciprocal axes of the conventional cell.", "The remaining notes are on the crystal's structure and ground state.", "In our tests on oxides, the gap in r²SCAN with a U missed measured ones by 0.5 eV on average, and was about as often too wide as too narrow.", "r²SCAN+U can choose the wrong magnetic order, or give one to a crystal that really has none.", "With a U, an order of the d orbitals can distort a crystal far more than it really does."], "caution": "Some of these results are doubtful; see the notes after them.", "structure": {"cell": {"a": 6.655, "b": 9.138, "c": 9.783, "beta": 95.17}, "sites": [["Ca", "2a", 0.001, 0, 0.2449], ["Ca", "2a", 0.1857, 0.3003, 0.099], ["Ca", "2a", 0.1928, 0.8047, 0.5918], ["Ca", "2a", 0.3554, 0.969, 0.9243], ["Ca", "2a", 0.3571, 0.475, 0.4283], ["Ca", "2a", 0.4953, 0.3386, 0.7556], ["Ni", "2a", 0.0004, 0.6485, 0.2513], ["Ni", "2a", 0.1976, 0.6427, 0.0511], ["Ni", "2a", 0.2028, 0.1513, 0.5512], ["Ni", "2a", 0.3989, 0.1534, 0.3499], ["Ni", "2a", 0.4034, 0.6446, 0.8533], ["O", "2a", 0.0738, 0.6216, 0.4395], ["O", "2a", 0.0766, 0.1215, 0.9356], ["O", "2a", 0.1517, 0.249, 0.3805], ["O", "2a", 0.1531, 0.7393, 0.8777], ["O", "2a", 0.1581, 0.2952, 0.679], ["O", "2a", 0.1644, 0.7903, 0.18], ["O", "2a", 0.2101, 0.5282, 0.2076], ["O", "2a", 0.2167, 0.0318, 0.7055], ["O", "2a", 0.2606, 0.4771, 0.9466], ["O", "2a", 0.2785, 0.9949, 0.4393], ["O", "2a", 0.3405, 0.0615, 0.1566], ["O", "2a", 0.3402, 0.5704, 0.6726], ["O", "2a", 0.4676, 0.7027, 0.0377], ["O", "2a", 0.473, 0.2139, 0.55], ["O", "2a", 0.4928, 0.3166, 0.2603]], "relaxed_in": "r²SCAN+U (U = 2.4 eV on Ni)", "starting_structure": "a guess, made by putting other elements into another crystal's structure, and relaxing or resizing it with learned potentials"}, "values": {"has_imaginary_modes": false, "highest_frequency_cm-1": 684, "optical_frequencies_at_gamma_cm-1": [55, 62, 89, 106, 107, 108, 120, 121, 125, 134, 134, 138, 139, 143, 147, 154, 155, 159, 163, 166, 171, 174, 174, 177, 186, 186, 190, 194, 194, 198, 198, 203, 204, 210, 212, 213, 214, 218, 219, 222, 227, 227, 229, 232, 233, 234, 243, 244, 245, 248, 250, 251, 251, 267, 268, 270, 271, 274, 276, 279, 281, 282, 283, 289, 291, 299, 306, 309, 313, 322, 330, 332, 333, 351, 357, 358, 364, 365, 368, 378, 378, 383, 383, 393, 396, 396, 401, 403, 411, 411, 413, 414, 416, 424, 426, 431, 433, 438, 441, 451, 453, 461, 464, 464, 467, 477, 480, 488, 488, 496, 503, 512, 514, 521, 521, 522, 528, 531, 533, 536, 540, 540, 546, 548, 550, 553, 558, 563, 564, 568, 572, 575, 575, 576, 582, 590, 590, 594, 597, 598, 602, 605, 607, 609, 621, 639, 641, 642, 646, 658, 671, 674, 679], "frequencies_at_zone_boundary_cm-1": {"q = (0, 1/2, 0)": [46, 46, 67, 67, 81, 81, 102, 102, 116, 116, 120, 120, 123, 123, 131, 131, 144, 144, 154, 154, 162, 162, 172, 172, 176, 176, 184, 184, 190, 190, 194, 194, 202, 202, 207, 207, 210, 210, 216, 216, 218, 218, 221, 221, 230, 230, 236, 236, 239, 239, 243, 243, 250, 250, 257, 257, 268, 268, 271, 271, 276, 276, 281, 281, 285, 285, 295, 295, 308, 308, 315, 315, 321, 321, 336, 336, 353, 353, 360, 360, 370, 370, 377, 377, 385, 385, 394, 394, 401, 401, 408, 408, 410, 410, 418, 418, 429, 429, 431, 431, 439, 439, 453, 453, 462, 462, 465, 465, 480, 480, 487, 487, 501, 501, 515, 515, 520, 520, 526, 526, 531, 531, 537, 537, 541, 541, 548, 548, 558, 558, 566, 566, 569, 569, 578, 578, 586, 586, 594, 594, 599, 599, 600, 600, 606, 606, 615, 615, 639, 639, 651, 651, 673, 673, 678, 678], "q = (1/2, 1/2, 1/2)": [54, 54, 91, 91, 102, 102, 106, 106, 108, 108, 122, 122, 133, 133, 140, 140, 147, 147, 154, 154, 165, 165, 169, 169, 172, 172, 184, 184, 188, 188, 193, 193, 198, 198, 204, 204, 207, 207, 210, 210, 216, 216, 220, 220, 229, 229, 231, 231, 240, 240, 244, 244, 250, 250, 259, 259, 269, 269, 270, 270, 279, 279, 281, 281, 285, 285, 288, 288, 307, 307, 311, 311, 321, 321, 328, 328, 348, 348, 361, 361, 368, 368, 382, 382, 385, 385, 393, 393, 402, 402, 407, 407, 413, 413, 418, 418, 429, 429, 431, 431, 441, 441, 453, 453, 462, 462, 466, 466, 480, 480, 491, 491, 500, 500, 513, 513, 515, 515, 519, 519, 533, 533, 540, 540, 543, 543, 548, 548, 557, 557, 566, 566, 571, 571, 576, 576, 585, 585, 598, 598, 601, 601, 605, 605, 608, 608, 624, 624, 642, 642, 657, 657, 672, 672, 678, 678], "q = (1/2, 0, 1/2)": [54, 56, 89, 94, 102, 104, 105, 110, 111, 114, 125, 127, 131, 135, 144, 149, 150, 153, 155, 156, 159, 159, 164, 164, 169, 172, 173, 174, 179, 183, 193, 193, 199, 201, 203, 203, 206, 207, 209, 210, 213, 217, 218, 226, 226, 230, 231, 235, 240, 240, 244, 246, 249, 252, 257, 258, 264, 267, 272, 274, 275, 275, 278, 278, 284, 290, 295, 299, 307, 308, 317, 320, 321, 325, 327, 330, 348, 354, 360, 361, 365, 372, 379, 381, 383, 385, 391, 393, 400, 403, 408, 408, 411, 412, 415, 419, 424, 426, 433, 434, 440, 441, 451, 454, 459, 461, 467, 468, 481, 482, 487, 490, 495, 502, 510, 512, 515, 518, 520, 523, 531, 533, 535, 539, 540, 546, 546, 548, 554, 555, 561, 563, 565, 572, 573, 576, 584, 586, 600, 601, 604, 607, 607, 610, 614, 616, 619, 621, 642, 642, 659, 660, 667, 667, 681, 682], "q = (0, 0, 1/2)": [56, 56, 62, 65, 99, 99, 101, 105, 115, 117, 127, 129, 137, 138, 141, 141, 145, 147, 148, 149, 151, 155, 157, 159, 164, 170, 173, 173, 179, 186, 192, 194, 196, 201, 204, 208, 210, 210, 213, 214, 216, 218, 222, 222, 226, 227, 233, 236, 238, 239, 247, 248, 249, 254, 261, 262, 262, 267, 269, 271, 271, 277, 280, 280, 283, 287, 290, 295, 301, 304, 319, 320, 332, 335, 339, 347, 348, 354, 360, 360, 362, 366, 378, 379, 379, 385, 386, 390, 395, 399, 406, 408, 411, 412, 413, 415, 416, 421, 432, 435, 449, 451, 453, 461, 462, 466, 469, 472, 485, 487, 488, 494, 504, 507, 511, 512, 520, 522, 529, 531, 533, 535, 541, 542, 545, 546, 549, 552, 554, 554, 564, 569, 570, 574, 576, 578, 580, 584, 587, 593, 596, 599, 601, 603, 605, 609, 611, 617, 644, 648, 654, 654, 659, 664, 676, 677], "q = (0, 1/2, 1/2)": [81, 81, 86, 86, 89, 89, 103, 103, 105, 105, 121, 121, 133, 133, 143, 143, 144, 144, 151, 151, 155, 155, 160, 160, 166, 166, 172, 172, 184, 184, 194, 194, 199, 199, 203, 203, 207, 207, 215, 215, 222, 222, 226, 226, 230, 230, 234, 234, 241, 241, 245, 245, 254, 254, 259, 259, 264, 264, 273, 273, 275, 275, 279, 279, 285, 285, 292, 292, 298, 298, 319, 319, 332, 332, 346, 346, 351, 351, 359, 359, 365, 365, 378, 378, 383, 383, 389, 389, 396, 396, 406, 406, 412, 412, 414, 414, 420, 420, 435, 435, 448, 448, 457, 457, 466, 466, 468, 468, 487, 487, 491, 491, 508, 508, 513, 513, 518, 518, 525, 525, 533, 533, 536, 536, 542, 542, 548, 548, 552, 552, 568, 568, 575, 575, 578, 578, 586, 586, 590, 590, 595, 595, 600, 600, 607, 607, 619, 619, 636, 636, 652, 652, 670, 670, 674, 674], "q = (1/2, 0, 0)": [82, 85, 89, 96, 103, 105, 116, 116, 123, 128, 130, 137, 138, 140, 141, 144, 145, 146, 150, 153, 155, 156, 158, 158, 166, 166, 167, 172, 176, 179, 182, 184, 188, 193, 201, 202, 205, 209, 211, 213, 218, 218, 223, 223, 225, 229, 233, 235, 236, 241, 242, 246, 246, 256, 259, 260, 262, 267, 271, 271, 271, 273, 279, 281, 283, 286, 287, 300, 301, 316, 319, 323, 337, 344, 348, 349, 354, 355, 358, 361, 362, 367, 372, 375, 380, 382, 384, 388, 389, 392, 402, 407, 409, 412, 415, 419, 420, 425, 428, 437, 448, 448, 452, 456, 460, 463, 466, 470, 483, 484, 494, 497, 501, 502, 505, 510, 512, 514, 521, 524, 532, 533, 535, 536, 540, 543, 544, 546, 550, 552, 563, 567, 570, 570, 574, 577, 582, 587, 589, 597, 601, 602, 605, 610, 620, 620, 629, 629, 637, 648, 654, 659, 668, 671, 674, 681], "q = (1/2, 1/2, 0)": [90, 90, 93, 93, 98, 98, 115, 115, 120, 120, 124, 124, 133, 133, 143, 143, 148, 148, 151, 151, 160, 160, 164, 164, 167, 167, 176, 176, 182, 182, 186, 186, 193, 193, 200, 200, 202, 202, 211, 211, 218, 218, 223, 223, 228, 228, 232, 232, 241, 241, 246, 246, 250, 250, 257, 257, 260, 260, 269, 269, 274, 274, 279, 279, 287, 287, 290, 290, 302, 302, 323, 323, 340, 340, 346, 346, 354, 354, 359, 359, 365, 365, 375, 375, 381, 381, 386, 386, 393, 393, 407, 407, 411, 411, 416, 416, 424, 424, 432, 432, 448, 448, 455, 455, 460, 460, 469, 469, 482, 482, 494, 494, 506, 506, 510, 510, 512, 512, 522, 522, 530, 530, 537, 537, 542, 542, 545, 545, 553, 553, 566, 566, 570, 570, 577, 577, 579, 579, 596, 596, 604, 604, 608, 608, 613, 613, 620, 620, 653, 653, 662, 662, 664, 664, 675, 675]}, "dispersion_cm-1": {"(ζ, 0, 0)": {"ζ = 0": [0, 0, 0, 55, 73, 89, 106, 107, 109, 120, 123, 125, 134, 134, 138, 139, 144, "…", 658, 661, 671, 674, 679], "ζ = 1/4*": [46, 53, 74, 75, 84, 104, 110, 112, 114, 121, 127, 131, 134, 135, 139, "…", 662, 664, 666, 675, 680], "ζ = 1/2": [82, 85, 89, 96, 103, 105, 116, 116, 123, 128, 130, 137, 138, 140, 141, "…", 659, 668, 671, 674, 681]}, "(0, ζ, 0)": {"ζ = 0": [0, 0, 0, 55, 62, 89, 107, 107, 108, 119, 121, 127, 134, 134, 138, 139, 143, "…", 655, 668, 671, 674, 679], "ζ = 1/4*": [28, 34, 53, 60, 68, 89, 94, 105, 110, 119, 122, 123, 125, 132, 135, "…", 654, 671, 672, 675, 679], "ζ = 1/2": [46, 46, 67, 67, 81, 81, 102, 102, 116, 116, 120, 120, 123, 123, 131, 131, 144, 144, 154, 154, 162, 162, 172, 172, 176, 176, 184, 184, 190, 190, "…", 615, 615, 639, 639, 651, 651, 673, 673, 678, 678]}, "(0, 0, ζ)": {"ζ = 0": [0, 0, 0, 55, 81, 89, 106, 107, 108, 120, 122, 125, 134, 135, 138, 139, 145, "…", 657, 658, 671, 674, 679], "ζ = 1/4*": [28, 35, 60, 74, 83, 86, 87, 109, 117, 119, 123, 129, 133, 136, 139, "…", 656, 659, 668, 675, 678], "ζ = 1/2": [55, 56, 63, 65, 99, 99, 101, 105, 115, 117, 127, 129, 137, 138, 141, 141, "…", 654, 659, 664, 676, 677]}}, "density_of_states": {"bin_width_cm-1": 40, "percent_of_modes": [0, 2, 5, 7, 8, 10, 9, 6, 5, 7, 7, 5, 6, 8, 7, 5, 5, 0]}, "mean_frequency_cm-1": 361, "mean_frequency_by_element_cm-1": {"Ca": 206, "Ni": 342, "O": 429}, "debye_temperature_of_the_mean_frequency_K": 692, "widest_gap_cm-1": 7, "branch_groups": [{"branches": 148, "range_cm-1": [0, 629], "kinetic_energy_percent": {"O": 56, "Ca": 24, "Ni": 19}}, {"branches": 8, "range_cm-1": [636, 684], "kinetic_energy_percent": {"O": 84, "Ni": 16}}], "zero_point_energy_meV_per_atom": 67.1, "vibrational_free_energy_meV_per_atom": {"50 K": 67, "100 K": 66, "200 K": 58, "298 K": 43, "600 K": -38, "1000 K": -202}, "vibrational_entropy_J_per_K_mol_atoms": {"50 K": 0.8, "100 K": 3.7, "200 K": 11.2, "298 K": 18.0, "600 K": 33.0, "1000 K": 45.1}, "isochoric_heat_capacity_J_per_K_mol_atoms": {"50 K": 2.1, "100 K": 6.9, "200 K": 14.8, "298 K": 19.1, "600 K": 23.2, "1000 K": 24.3}, "isochoric_specific_heat_at_298_K_J_per_g_K": 0.64, "mean_on_site_force_constant_N_per_m": {"Ca": 114, "Ni": 507, "O": 196}, "rms_displacement_along_one_axis_at_298_K_Å": {"Ca": 0.085, "Ni": 0.063, "O": 0.085}, "rms_displacement_along_one_axis_at_0_K_Å": {"Ca": 0.049, "Ni": 0.035, "O": 0.056}, "rms_displacement_by_axis_at_298_K_Å": {"Ca": {"a": 0.086, "b": 0.079, "c": 0.091}, "Ni": {"a": 0.063, "b": 0.064, "c": 0.063}, "O": {"a": 0.086, "b": 0.086, "c": 0.084}}}, "ground_state": {"method": "r²SCAN+U", "program": "dft", "energy_above_hull_meV_per_atom": 30, "magnetic_order": "antiferromagnetic", "kind_of_order_is_decided_in_this_method": false}, "notes_on_the_results": {"notes": ["The optical frequencies at Γ are without the shift of the longitudinal modes, which takes none above the highest.", "The zone's boundary is listed only where a wave doubles the cell. The softest mode there has 47% of its kinetic energy on Ni and 44% on O. O moves furthest.", "The forces are those of its calculated antiferromagnetic order at 0 K.", "Its d or f orbitals are ordered, and how its modes split depends on which of their states the search found.", "The remaining notes are on the crystal's structure and ground state.", "The crystal's relaxation began in space group R32 with 26 atoms in the primitive cell, and didn't keep that symmetry.", "Against the structure on which the magnetic orders were first compared, the lowest one's relaxation shifts atoms by up to 0.12 Å."]}, "run_times": {"this_property": ["r²SCAN+U single point, 705 runs (spin-polarised): from 89 s (52 atoms, 48 k-points) to 14 min (104 atoms, 24 k-points) on 16 vCPUs, summing to 52 h.", "PBEsol+U single point, 3 runs (52 atoms, spin-polarised): from 35 s (16 k-points) to 2.1 min (64 k-points) on 16 vCPUs (AMD EPYC), summing to 3.4 min.", "PBEsol+U search for the lowest filling of the orbitals (52 atoms, 6 k-points, spin-polarised, light settings): 3.8 min on 4 vCPUs (AMD EPYC).", "PBEsol+U relaxation, 2 runs (52 atoms, spin-polarised): 2.6 min (72 k-points, 2 steps) and 4.5 min (36 k-points, 9 steps) on 16 vCPUs (AMD EPYC).", "PBEsol+U single point with band energies, 3 runs (52 atoms, 72 k-points, spin-polarised): from 3.5 min (bands at 34 k-points) to 9.4 min (bands at 155 k-points) on 16 vCPUs (AMD EPYC), summing to 17 min.", "PBEsol+U DFPT permittivity and Born charges with their ground state (52 atoms, 40 k-points, 48-point k-mesh for the field's response in a reduced basis, spin-polarised): 21 min on 32 vCPUs (AMD EPYC).", "phonopy, phonon spectrum and thermal properties from given force constants (52 atoms): 20 s on 4 vCPUs (AMD EPYC).", "phonopy, phonon density of states from given force constants (52 atoms): 6 s on 4 vCPUs (AMD EPYC).", "phonopy, phonon dispersion from given force constants (52 atoms): 2 s on 4 vCPUs (AMD EPYC).", "Together these used 850 vCPU-hours."]}}